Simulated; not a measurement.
{"formula": "Sc2Pt4AlSi", "space_group": "Amm2", "property": "optical response and colour of a metal", "method": {"name": "r²SCAN", "program": "dft", "known_error": "In our tests on 21 metals, its reflectance near 633 nm missed the measured one by 4 percentage points in the median, but by 19 to 28 in copper, TiN and AuAl₂, and in an earlier test by 38 in VN."}, "notes": ["The spectrum is that of independent particles, without local fields or spin–orbit coupling. The free electrons' damping isn't calculated, but taken as 0.1 eV. The transitions between bands are smeared by 0.1 eV, and their lifetimes, which would smooth peaks and dips, are left out.", "A reflectance is a flat surface's at normal incidence, and the colour is that of its mirror reflection in daylight. They and ε are means over polarisations. The film is free-standing and has that mean ε, and the sunlight is AM1.5G. The sphere is far smaller than the wavelength, and a value for a range is a mean over photon energy.", "The lowest plasmon is taken as the first energy at which ε₁ rises through zero with an ε₂ under 2, or under 5 if that zero is sharp. The strongest peak of energy loss can lie far higher. Over 8 eV ε₁ often grazes zero, so the plasmon can be many eV wide, and another zero could have counted. Its energy hasn't been tested against measurement."], "structure": {"cell": {"a": 7.113, "b": 3.556, "c": 10.193}, "sites": [["Sc", "2a", 0, 0, 0], ["Sc", "2b", 0.5, 0, 0.086], ["Pt", "4c", 0.2062, 0, 0.6772], ["Pt", "4c", 0.3017, 0, 0.4076], ["Al", "2a", 0, 0, 0.2779], ["Si", "2b", 0.5, 0, 0.8072]], "relaxed_in": "r²SCAN", "starting_structure": "a calculated one from the Open Quantum Materials Database"}, "values": {"unscreened_plasma_energy_of_free_electrons_eV": 3.67, "least_unscreened_plasma_energy_over_polarisations_eV": 2.37, "polarisation_of_plasmon_and_onset": "along b", "lowest_plasmon_eV": 13.41, "interband_onset_eV": null, "reflectance_percent": {"450 nm": 48, "550 nm": 48, "633 nm": 49, "650 nm": 49}, "permittivity_at_633_nm": {"ε1": 8.7, "ε2": 21}, "interband_ε2": {"0.5 eV": 22, "0.75 eV": 18, "1 eV": 14, "1.25 eV": 12, "1.5 eV": 17, "2 eV": 20, "3 eV": 15, "5 eV": 11}, "colour_CIELAB": {"L*": 75, "a*": -1, "b*": 0, "C*": 1}, "sunlight_absorbed_by_an_opaque_piece_percent": 50, "daylight_through_a_10_nm_film_percent": 22, "width_of_hyperbolic_range_eV": 0.0, "absorption_of_a_small_sphere_in_water_um2_per_um3": {"400 to 700 nm": 12, "700 to 1350 nm": 5.1}, "mean_interband_ε2_from_800_to_2500_nm": 16}, "ground_state": {"method": "r²SCAN", "program": "dft", "energy_above_hull_meV_per_atom": 42, "magnetic_order": "none"}, "notes_on_the_results": {"notes": ["The free electrons' plasma energy is 3.67 eV (2.4 along a, 5.1 along b and 3.0 along c). The plasmon is given for light polarised along b, where the crystal conducts best. That polarisation's ε₁ first rises through zero at 1.32 eV, but with an ε₂ of 13 that is too damped to count as a plasmon. The lowest zero that is sharp, or has little loss, is the plasmon at 13.41 eV.", "Up to 8 eV, the mean ε₂ of the transitions between bands has a local peak of 21 at 1.9 eV. For light polarised along b, the ε₂ of the transitions between bands is already over 1 at 0.3 eV, the lowest energy that is looked at, so no onset is given. A clear window, in which it stays under 1 just above the plasmon, is looked for only where the plasmon lies under 5 eV.", "At 633 nm, depending on the polarisation, it reflects 46% along a, 46% along b and 55% along c, a contrast of 9 points.", "The absorption of a small sphere of it in water has no strong, clear peak between 0.5 and 5 eV, but rises to 51 μm² per μm³ by 5 eV. The sphere's plasmon needs ε₁ near −3.5 and a small ε₂.", "From 3.34 eV to 5.35 eV, ε₁ is negative for one polarisation and positive for another, and that is the widest of several such stretches. But to count as hyperbolic it has to be larger in size than ε₂ in both, and no such range is 0.05 eV wide. Within that stretch it comes nearest at 4.67 eV, where ε is 1.4 + 16i along a, 1.7 + 10i along b and −1.5 + 9.1i along c."]}, "run_times": {"this_property": ["r²SCAN single point with independent-particle optics (8 atoms, 432 k-points, 216-point k-mesh for the optics, 122 bands, k·p interpolation between the k-points): 2.1 min on 4 vCPUs (AMD EPYC)."]}}